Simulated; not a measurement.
{"formula": "HfTi4Al", "space_group": "Cmmm", "property": "relaxed structure and formation energy", "method": {"name": "r²SCAN", "program": "dft", "known_error": "On alloys and other crystals with few anions or none in our tests, it missed measured formation enthalpies by 0.05 eV per atom and volumes by 1.5% on average. Its competing phases and elements may have used any of our builds. Put on one zero, their energies agreed within 0.13 meV per atom in nine of ten, but about one magnetic run in fifty ended in another state."}, "notes": ["A learned potential took the relaxation's first steps, and DFT finished it. No distortion of lower symmetry was looked for, except any that an order of spins or orbitals brings, so the crystal may be unstable against one.", "The values with spin–orbit coupling rest on a further run, with no atom moved and the spins started along c. All the others leave it out.", "The hull is built from a list of measured and predicted phases of these elements, in the same method. Most of those were relaxed by a learned potential and then loosely by DFT, which in a few left the potential's cell as it was.", "In our tests the cohesive energies of 22 transition metals missed by 0.4 eV per atom on average, and a compound carries its elements' errors in proportion.", "The states at the Fermi level are averaged over about 0.1 eV.", "A label such as Ti1 counts that element's sites, in the structure's order.", "The formation energy is relative to hcp Hf, ω-Ti (lower in r²SCAN than its usual form) and fcc Al.", "Our list of phases has no other structure of this formula, so none was compared."], "caution": "Some of these results are doubtful; see the notes after them.", "values": {"formation_energy_eV_per_atom": -0.134, "energy_above_hull_meV_per_atom": 68, "cohesive_energy_eV_per_atom": 4.92, "band_gap_eV": 0.0, "states_at_fermi_level_per_eV_per_atom": 1.19, "unenhanced_sommerfeld_coefficient_mJ_per_K2_per_mol_of_atoms": 2.81, "density_g_per_cm3": 6.2, "volume_Å3_per_atom": 17.72, "magnetic_order": "antiferromagnetic", "kind_of_order_is_decided_in_this_method": false, "net_moment_μB_per_formula_unit": 0.0, "formation_energy_with_spin_orbit_eV_per_atom": -0.135, "band_gap_with_spin_orbit_eV": 0.0, "states_at_fermi_level_with_spin_orbit_per_eV_per_atom": 1.2, "dimensions_of_bonding": 3, "is_polar": false, "nearest_neighbours_Å": {"Ti–Ti": 2.87, "Hf–Al": 2.93, "Hf–Ti": 2.93}, "neighbours": {"Hf": "8 Ti (4 at 2.93 and 4 at 2.96 Å) and 4 Al at 2.93 Å [cuboctahedron]", "Ti1": "8 Ti (2 at 2.87, 2 at 2.88 and 4 at 2.93 Å), 2 Al at 2.95 Å and 2 Hf at 2.96 Å [cuboctahedron]", "Ti2": "8 Ti (2 at 2.88, 2 at 2.92 and 4 at 2.93 Å), 2 Hf at 2.93 Å and 2 Al at 2.94 Å [cuboctahedron]", "Al": "4 Hf at 2.93 Å and 8 Ti (4 at 2.94 and 4 at 2.95 Å) [cuboctahedron]"}, "lowest_mixture_of_other_formulas": [{"formula": "Ti3Al", "space_group": "P6_3/mmc", "share_of_atoms": 0.667, "formation_energy_eV_per_atom": -0.296, "structure_is_from": "the Materials Project"}, {"formula": "HfTi2", "space_group": "P6/mmm", "share_of_atoms": 0.25, "formation_energy_eV_per_atom": -0.017, "structure_is_from": "OQMD"}, {"formula": "Hf", "share_of_atoms": 0.083}], "energy_above_that_mixture_meV_per_atom": 68}, "structure": {"cell": {"a": 4.161, "b": 12.388, "c": 4.125}, "sites": [["Hf", "2a", 0, 0, 0], ["Ti", "4i", 0, 0.3297, 0], ["Ti", "4j", 0, 0.1676, 0.5], ["Al", "2c", 0.5, 0, 0.5]], "relaxed_in": "r²SCAN", "before_relaxation": {"source": "a calculated one from the Alexandria database", "space_group": "Cmmm", "cell": {"a": 4.139, "b": 12.443, "c": 4.125}, "sites": [["Hf", "2a", 0, 0, 0], ["Ti", "4i", 0, 0.3305, 0], ["Ti", "4j", 0, 0.168, 0.5], ["Al", "2c", 0.5, 0, 0.5]]}}, "notes_on_the_results": {"notes": ["The magnetic order is undecided, since the lowest states are too close to rank with confidence. DFT often gives a metal weak moments that the real one lacks, so this one's may not be real."]}, "run_times": {"relaxation_and_ground_state": ["The learned potential PET-MAD, first guess at the structure, which DFT may not use (6 atoms): 13 s on 4 vCPUs (AMD EPYC).", "r²SCAN single point, 13 runs: from 6 s (6 atoms, 120 k-points, spin-polarised) to 52 s (6 atoms, 768 k-points, spin-polarised) on 4 vCPUs (AMD EPYC), summing to 4.5 min.", "r²SCAN single point (12 atoms, 144 k-points, spin-polarised, light settings): 11 s on 16 vCPUs (AMD EPYC).", "r²SCAN relaxation, 3 runs (6 atoms, spin-polarised): from 19 s (324 k-points, 8 steps) to 44 s (768 k-points, 5 steps) on 16 vCPUs (AMD EPYC), summing to 83 s.", "r²SCAN relaxation (6 atoms, 324 k-points, 5 steps): 15 s on 4 vCPUs (AMD EPYC).", "r²SCAN single point with band energies (6 atoms, 768 k-points, bands at 318 k-points, spin-polarised): 27 s on 16 vCPUs (AMD EPYC).", "r²SCAN single point with density of states (6 atoms, 192 k-points, 1,536-point k-mesh for the density of states, spin-polarised): 18 s on 16 vCPUs (AMD EPYC).", "r²SCAN+SOC single point with density of states (6 atoms, 192 k-points, 1,536-point k-mesh for the density of states): 45 s on 16 vCPUs (AMD EPYC).", "Together these used 69 vCPU-minutes."]}}